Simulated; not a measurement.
{"formula": "Y2NiMnO6", "space_group": "P2_1/c", "property": "magnetic ground state among collinear orders", "method": {"name": "r²SCAN+U (U = 2.4 eV on Ni and 1.7 eV on Mn)", "program": "dft", "known_error": "On oxides and halides with a U in our tests, it told rightly whether a magnet has a net moment or is an antiferromagnet in 158 of 184, missed measured ordered moments by 0.3 μB on average, and gave an order to 10 of 11 that really have none."}, "notes": ["The moments are spins alone, and a site's is that within a sphere whose radius is about 0.4 of its atom's shortest bond.", "A label such as O1 counts that element's sites, in the structure's order.", "In our tests on oxides, the gap in r²SCAN with a U missed measured ones by 0.5 eV on average, and was about as often too wide as too narrow."], "caution": "Some of these results are doubtful; see the notes after them.", "values": {"magnetic_order": "ferromagnetic", "kind_of_order_is_decided_in_this_method": true, "net_moment_μB_per_formula_unit": 5.0, "magnetisation_T": 0.54, "site_moments_μB": {"Ni": 1.65, "Mn": 2.71, "O1": 0.03, "O2": 0.03}, "list_of_orders": [{"order": "parallel spins", "energy_meV_per_magnetic_atom": 0}, {"order": "spins opposed in half of the Mn–Ni pairs at 3.75 Å, none at 3.81 Å and none of the Ni–Ni pairs at 5.22 Å", "energy_meV_per_magnetic_atom": 6.5}, {"order": "spins opposed in none of the Mn–Ni pairs at 3.75 Å, half at 3.81 Å and none of the Ni–Ni pairs at 5.22 Å", "energy_meV_per_magnetic_atom": 14.1}, {"order": "Mn opposed to Ni (spins opposed in all of the Mn–Ni pairs at 3.75 Å, all at 3.81 Å and none of the Ni–Ni pairs at 5.22 Å)", "energy_meV_per_magnetic_atom": 45}]}, "measured": ["The measured magnetic order is ferromagnetic, at 10 K, by neutron diffraction, on a powder (Nhalil et al., arXiv:1609.04511, 2016).", "A real order can be non-collinear, or repeat over a longer distance than any of the few arrangements that are calculated.", "Measured: ordered moment 1.77 μB (for Ni, 10 K, neutron powder diffraction).", "Measured: ordered moment 3.12 μB (for Mn, 10 K, neutron powder diffraction).", "Measured: saturation moment per atom 0.485 μB (polycrystal, magnetisation at 5 K and 5 T).", "Measured: saturation moment per atom 0.497 μB (polycrystal, 5 K, magnetization up to 5 T)."], "structure": {"cell": {"a": 5.225, "b": 5.542, "c": 9.105, "beta": 124.6}, "sites": [["Y", "4e", 0.2303, 0.0707, 0.7489], ["Ni", "2a", 0, 0, 0], ["Mn", "2d", 0.5, 0, 0.5], ["O", "4e", 0.1515, 0.1874, 0.4488], ["O", "4e", 0.2614, 0.7084, 0.444], ["O", "4e", 0.3637, 0.0351, 0.2582]], "relaxed_in": "r²SCAN+U (U = 2.4 eV on Ni and 1.7 eV on Mn)", "starting_structure": "a calculated one from the Materials Project"}, "ground_state": {"method": "r²SCAN+U", "program": "dft", "energy_above_hull_meV_per_atom": 0}, "notes_on_the_results": {"notes": ["By their coarse meshes of k-points, the list's energies can be several meV off.", "The pairs that O bridges at over 140° are Mn–O–Ni at 3.75 Å (145°) and 3.81 Å (146 to 147°).", "This is the lowest state found from 18 collinear starts. The list's distances and energies, per Ni or Mn atom, are from rougher runs with fewer k-points, on the structure relaxed from parallel spins. With the two compared states relaxed and with the full k-points, the best other state of short period (spins opposed in all of the Mn–Ni pairs at 3.75 Å, none at 3.81 Å and none of Ni–Ni at 5.22 Å) lies 13.2 meV per Ni or Mn atom higher. An order that turns over less often, as with two layers up and two down, lies closer to parallel spins, at +5.6 meV per Ni or Mn atom with the full k-points, but isn't counted as the best other state. The list leaves out further states, from +14.2 up."]}}